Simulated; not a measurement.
{"material": "GdB₆ on 6H-SiC(000-1)", "family": "contacts to silicon carbide", "design": {"semiconductor": "6H-SiC", "face": "(000-1)", "contact": "GdB6"}, "name": "GdB₆ on 6H-SiC(000-1)", "semiconductor": "6H-SiC", "semiconductor_face": "(000-1)", "contact": "GdB6", "contact_structure": "relaxed from COD 1009053", "contact_space_group": "Pm-3m", "spin": "none, so any magnetic order is left out", "terminating_element": null, "segregated_element": null, "method": "Periodic cells of alternating semiconductor and contact, each with two interfaces and its own orientation of the contact, which takes the strain. The learned potential PET-MAD chose each cell's endings and arrangement. Our DFT code then relaxed all but the semiconductor's middle in r²SCAN (PAW, 480 eV). A barrier joins r²SCAN's Fermi level to the bulk's HSE06 band edges through the electrostatic potential in that middle, with spin–orbit coupling in the valence edge. It is the named face's, and the interface energy is the mean of that face's and the opposite one's. The interface energy is against the bulk semiconductor and the strained contact, whose strain energy is the learned potential's, at the chemical potentials given, which are in the middle of any range that is left free, and against the pure element for any added atoms. That with no reservoir has each cell at the potentials that favour it least, of those that the two crystals allow. A relaxation has settled once its forces are under 0.12 eV/Å and the next step promises under 0.03 eV, or once they are under 0.35 eV/Å and two steps have gained under 0.03 eV.", "check_against_measurements": {"summary": "This method failed its comparison with measurements on such contacts. Against 8 published barriers of cleanly laid or reacted contacts on bare 6H-SiC, it was 0.39 eV off (root mean square), and 0.18 eV too high on average. Seven more, on oxygen-covered 3C-SiC, were 0.71 eV too low. Over all 15, the difference between two contacts was 0.51 eV off, which is worse than the 0.41 eV of predicting none, and had the right sign in only 12 of 23 pairs that differ by 0.2 eV or more. Most compounds, and interface energies, are unchecked. The calculated gaps are 0.11 to 0.14 eV under the measured ones in Hara's thesis (Kyoto University). So these values are this method's, and aren't known to be a real contact's.", "properties": {}}, "known_limit": "Where our DFT code holds a lanthanide's 4f shell in the core, it uses pslibrary's PAW files with an added f projector. That projector was set by agreement with VASP, so a repeat in VASP isn't wholly independent.", "notes": ["with one cell, the barrier is that of the arrangement found, and another search could give a different one", "on this polar face the barrier is rough, as the potential's slope in the semiconductor's middle is followed in a straight line to the face", "the 4f electrons of Gd are held in the core, as for a trivalent atom", "every interface is clean and at 0 K; the search lets the outer 3 to 4 Å of each crystal mix, which for a reactive metal can take up most or all of the contact, as that may be only 11 Å thick", "the search is short and can miss the lowest arrangement, and the barriers have no image lowering or band bending", "the k-mesh is shifted to leave out the zone's centre, so states at a band's very edge aren't sampled; a negative barrier means that the Fermi level lies in the band, and its size is rough", "VASP supplied the band edges' small steps from the k-mesh to the true extrema, and the spin–orbit shift", "the learned potential was given Y in place of Gd", "the search could add or remove outer atoms, so the element that meets the contact needn't be the one that usually ends this face"], "caution": "Some of these results are doubtful; see the notes after them.", "electron_barrier_eV": 2.63, "hole_barrier_eV": 0.28, "hse06_band_gap_eV": 2.91, "interface_energy_J_per_m2": 2.27, "interface_energy_with_no_reservoir_J_per_m2": 2.57, "values_are": "means over the cells", "cells_without_a_result": 0, "barrier_standard_error_eV": 0.27, "barrier_standard_error_is": "from the 0.27 eV by which such a contact's cells usually scatter", "chemical_potentials_against_the_elements_eV": {"Si": -0.36, "C": -0.36, "Gd": -1.75, "B": -0.29}, "cells": [{"contact_face": "(111)", "contact_strains_percent": [6.3, 6.3], "area_angstrom2": 32.8, "formula": "C33B33Gd6Si32", "electron_barrier_eV": 2.63, "hole_barrier_eV": 0.28, "interface_energy_J_per_m2": 2.27, "rough_electron_barrier_at_the_opposite_face_eV": 0.9, "k_mesh": [6, 6, 1], "largest_force_eV_per_angstrom": 0.158, "relaxation_settled": true, "thickest_mixed_layer_angstrom": 0.0, "contact_atoms": 39, "contact_atoms_over_3.6_angstrom_from_the_semiconductors": 25, "structure_from_the_learned_potential": {"lattice_angstrom": [[6.153, 0.0, 0.0], [3.077, 5.329, 0.0], [-1.51, 0.106, 33.514]], "species": ["B", "B", "B", "Gd", "B", "B", "B", "B", "B", "B", "Gd", "C", "Si", "Si", "Si", "C", "C", "C", "C", "Si", "Si", "Si", "Si", "Si", "C", "C", "C", "C", "Si", "Si", "Si", "Si", "C", "C", "C", "C", "Si", "Si", "Si", "Si", "C", "C", "C", "C", "Si", "Si", "Si", "Si", "C", "C", "C", "C", "Si", "Si", "Si", "Si", "C", "C", "C", "C", "Si", "Si", "Si", "Si", "C", "C", "C", "C", "Si", "Si", "Si", "Si", "C", "C", "C", "C", "B", "B", "B", "Gd", "B", "B", "B", "Gd", "B", "B", "B", "B", "B", "B", "B", "B", "B", "Gd", "B", "B", "B", "B", "B", "B", "Gd", "B", "B", "B"], "cartesian_positions_angstrom": [[6.982, 4.948, -12.507], [5.153, 4.952, -12.537], [6.074, 3.366, -12.317], [3.391, 2.552, -11.835], [5.15, 0.367, -11.596], [0.859, 0.396, -11.61], [6.079, 1.915, -11.336], [3.04, 4.877, -10.356], [5.215, 1.024, -9.96], [0.813, 1.074, -9.974], [5.988, 4.752, -10.104], [3.24, 3.519, -9.751], [1.458, 0.957, -7.938], [4.661, 0.932, -7.94], [3.114, 3.549, -7.934], [3.061, 0.049, -7.35], [1.579, 2.672, -7.214], [3.069, 5.324, -7.253], [4.602, 2.648, -7.191], [6.154, 3.502, -7.735], [-0.003, -0.004, -5.364], [1.552, 2.665, -5.334], [6.145, 5.343, -5.39], [4.609, 2.656, -5.323], [4.608, 0.877, -4.725], [6.155, 3.563, -4.735], [1.536, 0.885, -4.727], [3.08, 3.555, -4.707], [4.615, 0.888, -2.831], [6.153, 3.553, -2.831], [1.538, 0.888, -2.831], [3.077, 3.553, -2.831], [3.077, 1.776, -2.204], [4.615, 4.441, -2.204], [6.153, 1.776, -2.204], [7.692, 4.441, -2.204], [3.077, 1.776, -0.317], [4.615, 4.441, -0.317], [6.153, 1.776, -0.317], [7.692, 4.441, -0.317], [0.0, 0.0, 0.307], [1.538, 2.664, 0.307], [6.153, 5.329, 0.307], [4.615, 2.664, 0.307], [0.0, 0.0, 2.2], [1.538, 2.664, 2.2], [6.153, 5.329, 2.2], [4.615, 2.664, 2.2], [3.077, 1.776, 2.831], [4.615, 4.441, 2.831], [6.153, 1.776, 2.831], [7.692, 4.441, 2.831], [3.079, 1.772, 4.729], [4.615, 4.438, 4.715], [6.15, 1.773, 4.729], [7.691, 4.442, 4.73], [4.615, 0.886, 5.366], [6.147, 3.554, 5.34], [1.538, 0.878, 5.34], [3.082, 3.554, 5.34], [6.139, 3.556, 7.238], [3.088, 3.556, 7.238], [1.535, 0.87, 7.237], [4.611, 0.885, 7.286], [1.537, 2.66, 7.775], [4.614, 2.671, 7.887], [6.14, 5.32, 7.887], [3.082, 5.32, 7.886], [1.538, 2.658, 9.635], [3.09, 0.001, 9.825], [6.143, 0.003, 9.825], [4.613, 2.645, 9.826], [6.209, 3.513, 10.386], [3.018, 3.516, 10.39], [1.541, 0.949, 10.392], [4.615, 0.882, 10.396], [2.554, 3.251, 11.91], [6.67, 3.25, 11.908], [1.538, 1.488, 11.914], [4.629, 0.862, 12.725], [3.703, 3.933, 13.03], [1.527, 0.15, 13.037], [5.509, 3.916, 13.018], [1.562, 2.652, 14.222], [5.527, 4.945, 14.434], [4.605, 3.379, 14.424], [3.709, 4.957, 14.479], [3.707, 0.352, 15.304], [4.582, 1.92, 15.277], [5.501, 0.363, 15.345], [5.443, 1.457, 16.694], [7.649, 5.235, 16.766], [3.654, 1.441, 16.67], [4.973, 4.332, 17.026], [6.734, 2.206, 17.45], [7.644, 3.73, 17.536], [2.356, 2.182, 17.423], [2.4, 3.105, 18.888], [1.49, 1.571, 18.796], [6.78, 3.135, 18.948], [4.829, 1.234, 19.383], [3.687, 3.846, 19.686], [1.491, 0.08, 19.565], [5.486, 3.872, 19.744]]}, "structure_relaxed_in_r2scan": {"lattice_angstrom": [[6.153, 0.0, 0.0], [3.077, 5.329, 0.0], [-1.53, 0.055, 33.67]], "species": ["B", "B", "B", "Gd", "B", "B", "B", "B", "B", "B", "Gd", "C", "Si", "Si", "Si", "C", "C", "C", "C", "Si", "Si", "Si", "Si", "Si", "C", "C", "C", "C", "Si", "Si", "Si", "Si", "C", "C", "C", "C", "Si", "Si", "Si", "Si", "C", "C", "C", "C", "Si", "Si", "Si", "Si", "C", "C", "C", "C", "Si", "Si", "Si", "Si", "C", "C", "C", "C", "Si", "Si", "Si", "Si", "C", "C", "C", "C", "Si", "Si", "Si", "Si", "C", "C", "C", "C", "B", "B", "B", "Gd", "B", "B", "B", "Gd", "B", "B", "B", "B", "B", "B", "B", "B", "B", "Gd", "B", "B", "B", "B", "B", "B", "Gd", "B", "B", "B"], "cartesian_positions_angstrom": [[7.035, 5.006, -12.52], [5.232, 5.013, -12.534], [6.129, 3.43, -12.345], [3.227, 2.545, -11.848], [5.206, 0.43, -11.609], [0.921, 0.452, -11.625], [6.135, 1.962, -11.398], [3.084, 4.933, -10.376], [5.269, 1.078, -9.97], [0.848, 1.105, -9.983], [6.084, 4.812, -10.076], [3.182, 3.574, -9.759], [1.474, 0.965, -7.925], [4.67, 0.956, -7.926], [3.094, 3.57, -7.932], [3.072, 0.04, -7.383], [1.565, 2.684, -7.224], [3.075, 5.345, -7.247], [4.59, 2.668, -7.205], [6.145, 3.5, -7.76], [-0.001, -0.001, -5.36], [1.549, 2.663, -5.337], [6.151, 5.338, -5.39], [4.604, 2.658, -5.329], [4.611, 0.879, -4.731], [6.152, 3.559, -4.739], [1.54, 0.883, -4.735], [3.076, 3.559, -4.715], [4.615, 0.888, -2.831], [6.153, 3.553, -2.831], [1.538, 0.888, -2.831], [3.077, 3.553, -2.831], [3.077, 1.776, -2.204], [4.615, 4.441, -2.204], [6.153, 1.776, -2.204], [7.692, 4.441, -2.204], [3.077, 1.776, -0.317], [4.615, 4.441, -0.317], [6.153, 1.776, -0.317], [7.692, 4.441, -0.317], [0.0, 0.0, 0.307], [1.538, 2.664, 0.307], [6.153, 5.329, 0.307], [4.615, 2.664, 0.307], [0.0, 0.0, 2.2], [1.538, 2.664, 2.2], [6.153, 5.329, 2.2], [4.615, 2.664, 2.2], [3.077, 1.776, 2.831], [4.615, 4.441, 2.831], [6.153, 1.776, 2.831], [7.692, 4.441, 2.831], [3.075, 1.777, 4.731], [4.614, 4.441, 4.717], [6.154, 1.777, 4.731], [7.692, 4.44, 4.731], [4.614, 0.888, 5.363], [6.146, 3.557, 5.346], [1.538, 0.88, 5.345], [3.083, 3.556, 5.347], [6.14, 3.56, 7.237], [3.088, 3.559, 7.238], [1.537, 0.873, 7.237], [4.613, 0.887, 7.276], [1.538, 2.663, 7.788], [4.614, 2.672, 7.889], [6.143, 5.323, 7.891], [3.084, 5.324, 7.891], [1.538, 2.662, 9.628], [3.086, 0.008, 9.814], [6.143, 0.008, 9.811], [4.615, 2.647, 9.808], [6.205, 3.52, 10.402], [3.025, 3.521, 10.401], [1.537, 0.951, 10.408], [4.614, 0.886, 10.383], [2.597, 3.239, 11.922], [6.637, 3.219, 11.924], [1.526, 1.506, 11.93], [4.646, 0.87, 12.722], [3.713, 3.937, 13.05], [1.541, 0.166, 13.069], [5.522, 3.934, 13.048], [1.557, 2.662, 14.177], [5.528, 4.957, 14.487], [4.618, 3.39, 14.467], [3.712, 4.96, 14.501], [3.721, 0.361, 15.366], [4.611, 1.921, 15.329], [5.511, 0.361, 15.379], [5.497, 1.448, 16.757], [7.68, 5.223, 16.811], [3.709, 1.445, 16.753], [4.756, 4.309, 17.101], [6.786, 2.197, 17.546], [7.679, 3.734, 17.611], [2.42, 2.194, 17.538], [2.43, 3.152, 19.008], [1.532, 1.605, 18.922], [6.799, 3.152, 19.033], [4.648, 1.138, 19.446], [3.718, 3.896, 19.825], [1.536, 0.122, 19.716], [5.509, 3.898, 19.847]]}}], "notes_on_the_results": {"notes": ["at hole barriers under 0.48 eV the Fermi level is inside r²SCAN's own valence band, whose holes may hold the barrier up", "the search could add or remove atoms at the chemical potentials given, as if from a reservoir, and the interface energy includes what that gained; had the two crystals been their only source, with pure elements left over, the same cells would give 2.57 J/m², or less if those elements reacted in turn"]}, "run_times": ["structure search with the learned potential PET-MAD (104 atoms): 557 s on 16 vCPUs (AMD EPYC).", "r²SCAN relaxation in our DFT code (104 atoms): 347 s on 16 vCPUs (AMD EPYC).", "r²SCAN single point in our DFT code (104 atoms): 167 s on 16 vCPUs (AMD EPYC)."]}